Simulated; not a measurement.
{"series": "A metal's adatom takes a ligand from the terrace and desorbs (the metal and its face: Ru on Ru(0001); the element that it takes: Cl; the atoms of that element that it already has: 0; its other ligands, which are O atoms: 1)", "what_changes": "the atoms of that element on the cell's terrace", "about": "These values are gathered from the members' own records, and the series may have further members that aren't given here. A pair of members is compared in the methods that have both. The methods disagree on it if two put it in opposite orders, each by more than any stated margin, and it's otherwise too close to tell if one is within that margin. Signs are counted likewise. A percentage is null where the mean size is within the margin. Agreement between methods doesn't show that they're right.", "quantities": [{"quantity": "the barrier to the ligand's uptake, from the lowest earlier minimum, in eV", "methods_and_checks": ["Plane-wave PAW DFT on slabs in the DFT code, with no zero-point terms. A learned potential proposed the structures, r²SCAN+rVV10 converged them, and any other method is a single point on those. This sort of step hasn't been checked against measurements. In a related check of 14 measured bonds of H, O, Cl and I atoms to metals, r²SCAN+rVV10 overbound by a mean 12% (28% in the four with a halogen), where RPBE erred by 5%. RPBE has no dispersion term, so can put a state that dispersion binds, as it does a large adsorbed molecule, far too high. The methods' agreement is therefore also counted without it. Each member's path starts from just one arrangement. So a difference of several tenths of an eV, or as much as a barrier itself, may only reflect the side from which the ligand comes, or a missed path."], "agreement": {"margin": 0.03, "all methods but RPBE": {"on_each_pair's_order": {"agree": 3, "disagree": 0}}, "all methods": {"on_each_pair's_order": {"agree": 3, "disagree": 0}}, "rev-vdW-DF2 against r²SCAN+rVV10": {"on_each_pair's_order": {"agree": 3, "disagree": 0}, "mean_difference": -0.0133, "mean_absolute_difference_as_percent_of_the_mean_size": 5.1}, "RPBE against r²SCAN+rVV10": {"on_each_pair's_order": {"agree": 3, "disagree": 0}, "mean_difference": -0.0233, "mean_absolute_difference_as_percent_of_the_mean_size": 9.0}}}, {"quantity": "the reaction energy of the ligand's uptake, to the lowest adsorbed product found, in eV"}, {"quantity": "the desorption energy of the lowest adsorbed product found, in eV"}, {"quantity": "the reaction energy, to the product in the gas, in eV", "methods_and_checks": ["Plane-wave PAW DFT on slabs in the DFT code, with no zero-point terms. A learned potential proposed the structures, r²SCAN+rVV10 converged them, and any other method is a single point on those. This sort of step hasn't been checked against measurements. In a related check of 14 measured bonds of H, O, Cl and I atoms to metals, r²SCAN+rVV10 overbound by a mean 12% (28% in the four with a halogen), where RPBE erred by 5%. RPBE has no dispersion term, so can put a state that dispersion binds, as it does a large adsorbed molecule, far too high. The methods' agreement is therefore also counted without it."], "agreement": {"margin": 0.03, "all methods but RPBE": {"on_each_pair's_order": {"agree": 3, "disagree": 0}}, "all methods": {"on_each_pair's_order": {"agree": 3, "disagree": 0}}, "rev-vdW-DF2 against r²SCAN+rVV10": {"on_each_pair's_order": {"agree": 3, "disagree": 0}, "mean_difference": 0.06, "mean_absolute_difference_as_percent_of_the_mean_size": 1.9}, "RPBE against r²SCAN+rVV10": {"on_each_pair's_order": {"agree": 3, "disagree": 0}, "mean_difference": -1.47, "mean_absolute_difference_as_percent_of_the_mean_size": 29.6}}}]}